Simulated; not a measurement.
{"formula": "Mg2Rh2Ga3", "space_group": "C2/m", "property": "relaxed structure and formation energy", "method": {"name": "r²SCAN", "program": "dft", "known_error": "On alloys and other crystals with few anions or none in our tests, it missed measured formation enthalpies by 0.05 eV per atom and volumes by 1.5% on average. Its competing phases and elements may have used any of our builds. Put on one zero, their energies agreed within 0.13 meV per atom in nine of ten, but about one magnetic run in fifty ended in another state."}, "notes": ["A learned potential took the relaxation's first steps, and DFT finished it. No distortion of lower symmetry was looked for, except any that an order of spins or orbitals brings, so the crystal may be unstable against one.", "The hull is built from a list of measured and predicted phases of these elements, in the same method. Most of those were relaxed by a learned potential and then loosely by DFT, which in a few left the potential's cell as it was.", "In our tests the cohesive energies of 22 transition metals missed by 0.4 eV per atom on average, and a compound carries its elements' errors in proportion.", "The states at the Fermi level are averaged over about 0.1 eV.", "A label such as Ga1 counts that element's sites, in the structure's order.", "The formation energy is relative to hcp Mg, fcc Rh and α-Ga.", "Our list of phases has no other structure of this formula, so none was compared."], "structure": {"cell": {"a": 9.483, "b": 3.807, "c": 6.889, "beta": 111.04}, "sites": [["Mg", "4i", 0.3508, 0, 0.204], ["Rh", "4i", 0.3628, 0, 0.7955], ["Ga", "2a", 0, 0, 0], ["Ga", "4i", 0.1345, 0, 0.4567]], "relaxed_in": "r²SCAN", "before_relaxation": {"source": "a calculated one from the Open Quantum Materials Database", "space_group": "C2/m", "cell": {"a": 9.54, "b": 3.845, "c": 6.925, "beta": 110.69}, "sites": [["Mg", "4i", 0.351, 0, 0.2036], ["Rh", "4i", 0.3616, 0, 0.7956], ["Ga", "2a", 0, 0, 0], ["Ga", "4i", 0.1328, 0, 0.4566]]}}, "values": {"formation_energy_eV_per_atom": -0.562, "energy_above_hull_meV_per_atom": 27, "cohesive_energy_eV_per_atom": 3.82, "band_gap_eV": 0.0, "states_at_fermi_level_per_eV_per_atom": 0.32, "unenhanced_sommerfeld_coefficient_mJ_per_K2_per_mol_of_atoms": 0.75, "density_g_per_cm3": 6.63, "volume_Å3_per_atom": 16.58, "magnetic_order": "none", "dimensions_of_bonding": 3, "is_polar": false, "nearest_neighbours_Å": {"Rh–Ga": 2.45, "Mg–Rh": 2.71}, "neighbours": {"Mg": "4 Rh (1 at 2.71, 2 at 2.78 and 1 at 2.86 Å), 8 Ga at 2.98 to 3.24 Å and 2 Mg at 3.36 Å", "Rh": "5 Ga (2 at 2.45, 1 at 2.55 and 2 at 2.58 Å), 4 Mg (1 at 2.71, 2 at 2.78 and 1 at 2.86 Å) and 1 Rh at 3.07 Å", "Ga1": "4 Rh at 2.45 Å, 2 Ga at 2.94 Å and 6 Mg (4 at 3.00 and 2 at 3.11 Å)", "Ga2": "3 Rh (1 at 2.55 and 2 at 2.58 Å), 4 Ga (2 at 2.80, 1 at 2.82 and 1 at 2.94 Å) and 5 Mg (2 at 2.98, 1 at 3.13 and 2 at 3.24 Å)"}, "lowest_mixture_of_other_formulas": [{"formula": "MgRhGa2", "space_group": "P2_1/c", "share_of_atoms": 0.643, "formation_energy_eV_per_atom": -0.572, "structure_is_by_analogy": true}, {"formula": "Mg3Rh2Ga2", "space_group": "R-3m", "share_of_atoms": 0.25, "formation_energy_eV_per_atom": -0.551, "structure_is_by_analogy": true}, {"formula": "MgRh3Ga2", "space_group": "P-3m1", "share_of_atoms": 0.107, "formation_energy_eV_per_atom": -0.778, "structure_is_by_analogy": true}], "energy_above_that_mixture_meV_per_atom": 27}, "notes_on_the_results": {"notes": ["The relaxed crystal is itself among the listed phases, one from OQMD.", "No moments survive from a start with parallel spins."]}, "run_times": {"relaxation_and_ground_state": ["The learned potential PET-MAD, first guess at the structure, which DFT may not use (7 atoms): 9 s on 4 vCPUs (Intel Xeon).", "r²SCAN single point, 3 runs (7 atoms): from 10 s (72 k-points, spin-polarised) to 16 s (288 k-points, spin-polarised, light settings) on 4 vCPUs, summing to 36 s.", "r²SCAN single point (7 atoms, 810 k-points): 11 s on 16 vCPUs (AMD EPYC).", "r²SCAN relaxation, 2 runs (7 atoms): 12 s (392 k-points, 7 steps) and 18 s (810 k-points, 6 steps) on 16 vCPUs (AMD EPYC).", "r²SCAN single point with band energies (7 atoms, 400 k-points, bands at 514 k-points): 8 s on 16 vCPUs (AMD EPYC).", "Together these used 16 vCPU-minutes."]}}